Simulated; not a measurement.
{"formula": "Y2PtAl3", "space_group": "P6_3/mmc", "property": "plasma frequency and Fermi velocity", "method": {"name": "r²SCAN", "program": "The DFT code and BoltzTraP2 26.3.1", "known_error": "In our tests on 28 metals, its plasma frequencies missed the measured ones by 13% in the median and were mostly too high, most of all in the magnets Fe and FeSn, at 1.7 and 2.6 times the measured."}, "notes": ["BoltzTraP2 interpolated the bands from 3328 irreducible k-points. The sums over the Fermi surface are at 300 K, without spin–orbit coupling. The plasma frequency is Drude's, unscreened. All electrons are taken to have one mean free path λ, which isn't calculated. Correlations that make electrons heavier are left out."], "caution": "The crystal's structure or ground state is in some doubt; see the notes after the results.", "values": {"plasma_frequency_eV": 3.48, "rms_fermi_velocity_1e5_m_per_s": 3.39, "resistivity_times_mean_free_path_1e-16_ohm_m2": 14.9, "lowest_plasma_frequency_eV": 2.83, "highest_plasma_frequency_eV": 4.51, "resistivity_times_mean_free_path_along_best_axis_1e-16_ohm_m2": 9.2, "resistivity_times_mean_free_path_along_worst_axis_1e-16_ohm_m2": 21.6}, "structure": {"cell": {"a": 5.531, "c": 8.741}, "sites": [["Y", "4f", "1/3", "2/3", 0.0636], ["Pt", "2a", 0, 0, 0], ["Al", "6h", 0.8338, 0.6676, 0.25]], "relaxed_in": "r²SCAN", "starting_structure": "a calculated one from the Alexandria database"}, "ground_state": {"method": "r²SCAN", "program": "dft", "energy_above_hull_meV_per_atom": 47, "magnetic_order": "none", "kind_of_order_is_decided_in_this_method": false}, "notes_on_the_results": {"notes": ["The plasma frequency is 2.83 eV in the ab plane and 4.51 along c, with a root mean square of 3.48. On their own k-mesh, these sums have 0.78 states per eV and atom at the Fermi level.", "The resistivity times λ is 21.6 × 10⁻¹⁶ Ω m² in the ab plane and 9.20 along c, with a harmonic mean of 14.9.", "The remaining notes are on the crystal's structure and ground state.", "The magnetic order is undecided, since the lowest states are too close to rank with confidence."]}, "run_times": {"this_property": ["r²SCAN single point with band energies (12 atoms, 245 k-points, bands at 48 k-points): 32 s on 4 vCPUs (Intel Xeon).", "r²SCAN single point with band energies, 12 runs (12 atoms, 245 k-points): from 7 s (bands at 198 k-points) to 25 s (bands at 1,109 k-points) on 16 vCPUs, summing to 3.2 min.", "BoltzTraP2, band interpolation and Boltzmann transport, 5 runs (12 atoms): from 3 s (8 bands, 95 irreducible k-points) to 12 s (8 bands, 1,188 irreducible k-points) on 4 vCPUs (AMD EPYC), summing to 31 s.", "BoltzTraP2, band interpolation and Boltzmann transport (12 atoms, 8 bands, 3,328 irreducible k-points): 76 s on 32 vCPUs (AMD EPYC).", "Together these used 96 vCPU-minutes."]}}